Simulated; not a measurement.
{"formula": "Na2La2Ti3O10", "space_group": "I4/mmm", "property": "lattice thermal conductivity", "of": {"temperature_K": 300}, "method": {"name": "harmonic phonons by finite displacements in r²SCAN", "program": "Our DFT code for the forces and phonopy 4.13 for the interpolation, with our own scripts for the force constants and sums", "known_error": "In our tests of r²SCAN, 11 of 136 crystals with a measured structure had an imaginary mode, and in 7 crystals whose lowest mode was at 20i to 73i cm⁻¹, VASP's lay within 9 cm⁻¹ of it."}, "notes": ["Wavevectors q are in the reciprocal axes of the conventional cell.", "The remaining notes are on the crystal's structure and ground state.", "The gap in r²SCAN is typically 20 to 30% too narrow, by our tests."], "values": {"conductivity_W_per_m_K": null}, "structure": {"cell": {"a": 3.843, "c": 28.59}, "sites": [["Na", "4e", 0, 0, 0.2886], ["La", "4e", 0, 0, 0.4246], ["Ti", "2a", 0, 0, 0], ["Ti", "4e", 0, 0, 0.1485], ["O", "4c", 0, 0.5, 0], ["O", "4e", 0, 0, 0.0674], ["O", "4e", 0, 0, 0.2092], ["O", "8g", 0, 0.5, 0.134]], "relaxed_in": "r²SCAN", "starting_structure": "a measured one from the Crystallography Open Database"}, "ground_state": {"method": "r²SCAN", "program": "our DFT code", "energy_above_hull_meV_per_atom": 6, "magnetic_order": "none"}, "notes_on_the_results": {"notes": ["No conductivity was calculated, since the Boltzmann equation needs every phonon to be real.", "There are imaginary modes at 2 of the 4 wavevectors that were calculated. The lowest calculated mode is 198i cm⁻¹ at q = (1/2, 1/2, 0). It has 100% of its kinetic energy on O, and moves the atoms mostly perpendicular to c. O moves furthest. So the crystal would distort at 0 K, unless zero-point motion prevents it. Heat can make such a structure stable, which harmonic phonons can't show."]}, "run_times": {"this_property": ["Our DFT code, r²SCAN single point (17 atoms, 200 k-points): 20 s on 4 vCPUs (AMD EPYC).", "Our DFT code, r²SCAN single point, 51 runs: from 19 s (17 atoms, 200 k-points) to 53 s (34 atoms, 100 k-points) on 16 vCPUs (AMD EPYC), summing to 29 min.", "Our DFT code, r²SCAN DFPT permittivity and Born charges with their ground state (17 atoms, 81 k-points, further k-points of its own for the field's response): 17 s on 16 vCPUs (AMD EPYC).", "phonopy, phonon spectrum and thermal properties from given force constants (17 atoms): 5 s on 4 vCPUs (AMD EPYC).", "phonopy, phonon density of states from given force constants (17 atoms): 3 s on 4 vCPUs (AMD EPYC).", "Together these used 7.9 vCPU-hours."]}}